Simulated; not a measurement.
{"formula": "Rb2CeNpS4", "space_group": "P2/m", "property": "altermagnetism and spin splitting", "method": {"name": "r²SCAN+rVV10", "program": "dft", "known_error": "Its classing of a given order agreed with a second analysis for all 137 antiferromagnets in our tests, so it is as sure as the calculated order and structure."}, "notes": ["The values leave out spin–orbit coupling.", "The remaining notes are on the crystal's structure and ground state.", "r²SCAN leaves the 4f electron of trivalent Ce at the Fermi level, which can make an insulator a metal. A partly filled 4f shell has several states in r²SCAN, and a calculation can end in one that is up to 0.1 eV per atom above the lowest.", "A partly filled 5f shell has several states in r²SCAN, and a calculation can end in one that is up to 0.1 eV per atom above the lowest, with another gap and another ranking of the magnetic orders.", "The moments on neptunium are the spins alone, without the orbital moment, which opposes the spin and is usually as large or larger. The real moments on neptunium, and their order, may be quite different, or they may vanish.", "r²SCAN puts the filled 5f levels of neptunium too high and the empty ones too low, so the real gap may be much wider than r²SCAN's.", "r²SCAN+rVV10 can choose the wrong magnetic order, or give one to a crystal that really has none."], "caution": "The crystal's structure or ground state is in some doubt; see the notes after the results.", "structure": {"cell": {"a": 7.289, "b": 4.211, "c": 7.969, "beta": 107.73}, "sites": [["Rb", "1a", 0, 0, 0], ["Rb", "1e", 0.5, 0.5, 0], ["Ce", "1f", 0, 0.5, 0.5], ["Np", "1g", 0.5, 0, 0.5], ["S", "2m", 0.2362, 0, 0.6988], ["S", "2n", 0.271, 0.5, 0.3032]], "relaxed_in": "r²SCAN+rVV10", "starting_structure": "a calculated one from the Alexandria database"}, "values": {"is_altermagnet": false, "largest_spin_moment_within_a_sphere_μB": 3.64}, "ground_state": {"method": "r²SCAN+rVV10", "program": "dft", "energy_above_hull_meV_per_atom": 0, "magnetic_order": "antiferromagnetic"}, "notes_on_the_results": {"notes": ["In the calculated order, Np spins are opposed in all of the Np–Np pairs at 4.21 Å. In the calculated order, Ce spins are opposed in all of the Ce–Ce pairs at 4.21 Å. The real crystal's pattern can be another.", "It isn't an altermagnet, since a translation takes one spin's atoms to the other's, which makes the two spins' bands the same at every k-point. None of the orders that were searched is one.", "The remaining notes are on the crystal's structure and ground state.", "A further run with spin–orbit coupling ended with markedly other moments than the ground state's, which may or may not be the coupling's doing."]}}